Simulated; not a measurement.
{"formula": "Cs4RbBr5", "space_group": "Immm", "property": "relaxed structure and formation energy", "method": {"name": "r²SCAN+rVV10", "program": "dft"}, "notes": ["A learned potential took the relaxation's first steps, and DFT finished it. No distortion of lower symmetry was looked for, except any that an order of spins or orbitals brings, so the crystal may be unstable against one.", "The hull is built from a list of measured and predicted phases of these elements, in the same method. Most of those were relaxed by a learned potential and then loosely by DFT, which in a few left the potential's cell as it was.", "A label such as Cs1 counts that element's sites, in the structure's order.", "The formation energy is relative to bcc Cs, bcc Rb and solid Br₂.", "Our list of phases has no other structure of this formula, so none was compared.", "The gap of a halide in r²SCAN+rVV10 is typically 25 to 35% too narrow, by our tests."], "structure": {"cell": {"a": 5.04, "b": 7.158, "c": 25.332}, "sites": [["Cs", "4i", 0, 0, 0.1964], ["Cs", "4i", 0, 0, 0.4002], ["Rb", "2a", 0, 0, 0], ["Br", "2d", 0.5, 0, 0.5], ["Br", "4j", 0.5, 0, 0.0933], ["Br", "4j", 0.5, 0, 0.2979]], "relaxed_in": "r²SCAN+rVV10", "before_relaxation": {"source": "a calculated one from the Alexandria database", "space_group": "Immm", "cell": {"a": 5.165, "b": 7.301, "c": 25.778}, "sites": [["Cs", "4i", 0, 0, 0.1973], ["Cs", "4i", 0, 0, 0.4008], ["Rb", "2a", 0, 0, 0], ["Br", "2d", 0.5, 0, 0.5], ["Br", "4j", 0.5, 0, 0.0941], ["Br", "4j", 0.5, 0, 0.2991]]}}, "values": {"formation_energy_eV_per_atom": -2.007, "energy_above_hull_meV_per_atom": 38, "cohesive_energy_eV_per_atom": 3.14, "band_gap_eV": 4.84, "gap_is_direct": true, "least_direct_gap_eV": 4.84, "density_g_per_cm3": 3.69, "volume_Å3_per_atom": 45.69, "magnetic_order": "none", "dimensions_of_bonding": 3, "is_polar": false, "nearest_neighbours_Å": {"Rb–Br": 3.45, "Cs–Br": 3.57}, "neighbours": {"Cs1": "6 Br (2 at 3.58, 2 at 3.60 and 2 at 3.63 Å) [CsBr₆ octahedron]", "Cs2": "6 Br (2 at 3.57, 2 at 3.58 and 2 at 3.61 Å) [CsBr₆ octahedron]", "Rb": "6 Br (4 at 3.45 and 2 at 3.58 Å) [RbBr₆ octahedron, angles 86 to 94°]", "Br1": "4 Cs at 3.57 Å and 2 Rb at 3.58 Å", "Br2": "2 Rb at 3.45 Å and 4 Cs (2 at 3.58 and 2 at 3.63 Å)", "Br3": "6 Cs (2 at 3.58, 2 at 3.60 and 2 at 3.61 Å)"}, "lowest_mixture_of_other_formulas": [{"formula": "CsBr", "space_group": "Pm-3m", "share_of_atoms": 0.8, "formation_energy_eV_per_atom": -2.06, "structure_is_from": "the Materials Project"}, {"formula": "RbBr", "space_group": "Pm-3m", "share_of_atoms": 0.2, "formation_energy_eV_per_atom": -1.985, "structure_is_from": "the Materials Project"}], "energy_above_that_mixture_meV_per_atom": 38}, "notes_on_the_results": {"notes": ["The RbBr in the mixture lies 3 meV per atom below its usual form, which is in space group Fm-3m (COD 9009737).", "The relaxed crystal is itself among the listed phases, one from Alexandria.", "No moments survive from a start with parallel spins.", "The band gap is direct, at Γ."], "on_the_method": {"known_error": "On compounds with a large volume per atom in our tests, it missed measured formation enthalpies by 0.06 eV per atom and volumes by 1.7% on average. Its competing phases and elements may have used any of our builds. Put on one zero, their energies agreed within 0.13 meV per atom in nine of ten, but about one magnetic run in fifty ended in another state."}}, "run_times": {"relaxation_and_ground_state": ["The learned potential PET-MAD, first guess at the structure, which DFT may not use (10 atoms): 13 s on 4 vCPUs (Intel Xeon).", "r²SCAN+rVV10 single point (10 atoms, 25 k-points, spin-polarised): 14 s on 4 vCPUs (AMD EPYC).", "r²SCAN+rVV10 relaxation (10 atoms, 25 k-points, 5 steps): 16 s on 4 vCPUs (AMD EPYC).", "r²SCAN+rVV10 relaxation (10 atoms, 96 k-points, 2 steps): 8 s on 16 vCPUs (AMD EPYC).", "r²SCAN+rVV10 single point with band energies (10 atoms, 25 k-points, bands at 36 k-points): 9 s on 16 vCPUs (AMD EPYC).", "r²SCAN+rVV10 single point with band energies (10 atoms, 25 k-points, bands at 4 k-points): 7 s on 4 vCPUs (AMD EPYC).", "Together these used 7.9 vCPU-minutes."]}}